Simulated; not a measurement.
{"material": "amorphous SiO₂/largely crystalline HfO₂ with an oxide layer of 75% Sc and 25% Nb", "family": "dipole layers between amorphous silica and largely crystalline hafnia", "design": {"dopant": "Sc", "codopant": "Nb", "share": 25}, "added_cations_1e14_per_cm2": {"Nb": 1.81, "Sc": 5.44}, "method": "Learned potentials made this structure. NEP89 quenched the two films, and PET-MAD relaxed them, and then, with every mass set to 25 u, melted the middle of the stack at 5000 K, held it at 3200 K for 4.5 ps, cooled it to 1400 K in 9 ps and then to 100 K, and relaxed it. r²SCAN at 500 eV (PAW, Γ point, dipole correction) then relaxed it for up to 12 steps, towards 0.12 eV/Å. Atoms tagged 0 stayed where the potentials put them, and those tagged 2 moved as one body. The undoped stacks' and crystalline oxides' values were calculated beforehand in the DFT code, with the same PAW files. A threshold shift is the vacuum step of a blank, which is the same stack with a layer of HfO₂, less this stack's.", "check_against_measurements": "This method missed its check: for six elements, differences between mean shifts were 0.32 V off, where 0.25 was allowed and predicting no change gives 0.44. That supports a large change's direction, and not its size. The other quantities are unchecked. No measured shift was compared for Nb. Measured with Sc alone, in other stacks: −0.05 V for a whole film of its oxide, with fixed charge taken out (Adachi et al., ECS Transactions 11(4), 157, 2007).", "limits": "There is no silicon channel, gate metal or fixed charge, and the layer was put at the interface by hand. The potentials have no explicit long-range electrostatics. PET-MAD's energies favour large dipoles more than r²SCAN's do, so it probably exaggerates differences between layers. The slab's free faces can set its gap. The melt's height is fixed by an assumed volume for each oxide, which the added thickness mostly repeats.", "note": "This is one small glass. Its step scatters from glass to glass by 0.6 to 1.2 V, depending on the layer, so only the mean of many is a prediction. A state's shares are as the DFT code divides it among the atoms, and another division would give other shares.", "zero_of_the_shifts": "The blank only adds HfO₂ to HfO₂, which should shift nothing, yet its vacuum step lies 0.26 ± 0.05 V from that of the stack with no layer, for an unknown cause. So the zero of these shifts is unsure by about that much, and those from the blank were mostly more negative than the measured ones. This layer's mean shift is negative from the blank and positive from the stack with no layer, so the calculation doesn't show which way it moves a threshold.", "threshold_shift_of_all_cells_V": {"mean": -0.209, "standard_error": 0.058, "cells": 128, "mean_from_the_stack_with_no_layer": 0.055}, "r2SCAN": {"vacuum_step_hafnia_less_silica_eV": -0.913, "slab_gap_eV": 3.417, "highest_filled_state_shares": {"O": 0.95, "Si": 0.0, "Hf": 0.04, "Sc": 0.01, "Nb": 0.0}, "lowest_empty_state_shares": {"O": 0.33, "Si": 0.0, "Hf": 0.06, "Sc": 0.0, "Nb": 0.61}, "threshold_shift_V": -0.377, "largest_force_left_eV_per_angstrom": 0.112, "dopants": {"Nb": {"effective_coordination_number": 4.62, "oxygen_bond_angstrom": 1.9, "share_of_its_oxygens_on_Si": 0.1, "share_of_its_oxygens_on_Hf": 0.8}, "Sc": {"effective_coordination_number": 4.79, "oxygen_bond_angstrom": 2.068, "share_of_its_oxygens_on_Si": 0.48, "share_of_its_oxygens_on_Hf": 0.52}}, "Si_O_Si_bridges": 42, "oxygens_on_one_Si": 13, "O_O_bonds": 0}, "structure_from_the_learned_potentials": {"cell_angstrom": [10.5, 10.5, 29.0], "elements": "O Si O Si O O O Si Si Si Si O O O O O O O Si O O O O O O O O Si Si O O O Si Si Si Si O O O O O Si O Si Si O O Si O O O Si Si Si O O Si O O O O O O O O O O Si Si O O Si O O O Hf Hf O O O O Hf Hf O O Hf O O O Hf Hf O Hf O O O O O O Hf Hf Hf O Hf Hf O O O O O O O O O Hf Hf Hf O O O O Hf Hf O O O Hf O O Hf O Hf Hf O Hf O O O O Hf O O O O O O O O O O O Sc Sc Sc O O O O Sc O Sc O Sc O Nb Nb", "tags": "0001110010001000011100110010001011000011000011100001111111001111101111101221112211222212211111211122221112111111111222212222221111212121221222221111111111111111111111", "positions_angstrom": [[5.39, 8.342, 5.913], [2.246, 3.444, 5.996], [2.34, 6.485, 7.981], [5.873, 9.837, 11.596], [8.985, 5.11, 10.751], [8.71, 2.406, 17.935], [1.194, 2.421, 5.279], [0.856, 8.887, 6.495], [7.541, 4.627, 10.18], [4.861, 2.137, 6.611], [2.404, 6.354, 6.352], [0.125, 1.775, 7.604], [9.611, 9.557, 10.438], [1.341, 10.381, 6.058], [5.27, 7.155, 8.228], [6.27, 3.005, 6.623], [5.158, 4.375, 8.471], [3.1, 4.118, 10.0], [2.685, 8.914, 11.617], [6.564, 7.338, 16.015], [3.773, 2.955, 5.704], [7.704, 4.504, 8.507], [10.07, 8.267, 12.711], [3.488, 5.053, 12.524], [3.962, 6.274, 5.983], [1.108, 8.76, 8.092], [2.441, 8.021, 10.281], [6.443, 4.4, 7.476], [5.823, 9.786, 6.526], [7.312, 9.922, 5.937], [7.072, 10.264, 10.462], [1.628, 7.661, 5.756], [4.447, 4.378, 13.67], [5.942, 2.446, 11.667], [0.986, 2.712, 8.584], [5.941, 8.342, 9.084], [6.418, 5.698, 6.484], [5.719, 9.681, 8.155], [6.302, 8.818, 12.825], [9.874, 0.992, 15.576], [4.353, 1.982, 8.162], [0.433, 1.247, 6.1], [5.031, 0.62, 6.053], [8.786, 10.09, 6.49], [8.074, 4.652, 14.365], [5.41, 8.381, 10.616], [2.838, 8.087, 13.001], [1.553, 7.498, 8.994], [9.752, 8.802, 6.227], [9.444, 0.815, 5.638], [1.853, 4.984, 5.661], [2.48, 4.227, 11.535], [10.499, 5.181, 10.216], [5.845, 5.901, 15.76], [9.457, 0.392, 12.753], [1.593, 4.371, 16.318], [10.176, 9.691, 11.962], [4.687, 2.322, 10.584], [0.121, 3.906, 9.231], [8.699, 10.322, 8.105], [7.587, 8.173, 9.14], [6.464, 5.686, 10.759], [7.018, 4.73, 15.67], [0.292, 6.628, 9.536], [1.693, 1.747, 9.657], [2.088, 3.343, 7.595], [1.079, 5.021, 11.422], [8.274, 9.618, 9.526], [4.267, 3.245, 9.233], [7.143, 3.131, 10.804], [3.934, 10.042, 11.544], [5.295, 6.881, 6.626], [6.182, 2.505, 18.086], [7.831, 0.658, 23.717], [7.503, 9.408, 21.904], [5.005, 5.847, 19.572], [8.433, 1.112, 14.367], [1.036, 7.976, 20.072], [10.272, 0.663, 23.666], [4.974, 9.414, 21.707], [3.502, 2.032, 17.795], [2.112, 7.863, 18.342], [1.14, 4.158, 22.192], [2.58, 4.156, 23.719], [5.021, 7.662, 23.666], [8.976, 5.908, 23.292], [6.114, 4.088, 20.099], [7.831, 4.158, 23.721], [2.253, 2.408, 21.905], [4.781, 2.463, 19.531], [4.837, 9.464, 19.522], [4.443, 9.422, 15.166], [0.138, 5.674, 16.444], [8.785, 4.064, 19.922], [2.581, 0.657, 23.718], [3.574, 0.77, 19.961], [6.601, 5.903, 18.358], [0.94, 0.623, 20.092], [7.503, 2.409, 21.905], [3.725, 5.907, 23.294], [3.726, 9.406, 23.292], [6.39, 4.159, 22.194], [0.907, 1.955, 18.008], [3.354, 3.885, 16.851], [9.94, 9.363, 19.605], [2.253, 9.408, 21.904], [8.417, 9.274, 14.873], [3.306, 9.623, 18.092], [6.149, 7.824, 20.021], [9.154, 5.257, 17.662], [5.161, 5.828, 14.182], [0.821, 4.054, 20.074], [0.803, 9.57, 17.967], [6.126, 9.46, 17.876], [10.108, 2.429, 19.55], [1.139, 0.658, 22.193], [8.977, 2.408, 23.294], [10.272, 4.163, 23.663], [10.226, 2.415, 21.708], [6.121, 0.642, 19.891], [7.831, 7.658, 23.718], [1.14, 7.658, 22.19], [8.976, 9.408, 23.293], [2.58, 7.656, 23.717], [10.224, 9.417, 21.707], [10.224, 5.917, 21.707], [7.449, 0.795, 18.15], [7.627, 5.945, 13.37], [3.764, 7.452, 19.351], [10.098, 9.626, 16.17], [2.253, 5.906, 21.904], [7.582, 4.07, 18.385], [6.39, 7.658, 22.193], [3.836, 4.291, 18.961], [6.39, 0.657, 22.192], [4.639, 5.484, 16.738], [7.503, 5.907, 21.906], [10.272, 7.663, 23.663], [10.274, 7.596, 15.753], [3.726, 2.407, 23.294], [4.975, 2.414, 21.71], [5.021, 4.162, 23.665], [5.021, 0.659, 23.665], [4.974, 5.916, 21.709], [8.957, 7.602, 19.529], [8.71, 9.504, 17.708], [6.032, 0.936, 12.305], [1.497, 9.814, 15.205], [1.387, 9.988, 11.748], [8.862, 0.616, 19.707], [2.339, 2.788, 12.244], [10.118, 5.69, 19.638], [6.082, 6.809, 12.296], [2.652, 1.238, 11.197], [2.542, 7.427, 16.274], [0.993, 6.243, 18.182], [7.096, 0.736, 15.955], [8.196, 3.097, 13.973], [7.384, 7.761, 18.34], [9.506, 5.315, 14.76], [6.383, 9.384, 15.684], [3.914, 3.588, 14.936], [9.034, 7.439, 14.115], [5.534, 3.476, 12.86], [2.194, 0.73, 18.558], [2.829, 8.628, 14.908]]}, "structure_after_r2SCAN": {"cell_angstrom": [10.5, 10.5, 29.0], "elements": "O Si O Si O O O Si Si Si Si O O O O O O O Si O O O O O O O O Si Si O O O Si Si Si Si O O O O O Si O Si Si O O Si O O O Si Si Si O O Si O O O O O O O O O O Si Si O O Si O O O Hf Hf O O O O Hf Hf O O Hf O O O Hf Hf O Hf O O O O O O Hf Hf Hf O Hf Hf O O O O O O O O O Hf Hf Hf O O O O Hf Hf O O O Hf O O Hf O Hf Hf O Hf O O O O Hf O O O O O O O O O O O Sc Sc Sc O O O O Sc O Sc O Sc O Nb Nb", "tags": "0001110010001000011100110010001011000011000011100001111111001111101111101221112211222212211111211122221112111111111222212222221111212121221222221111111111111111111111", "positions_angstrom": [[5.39, 8.342, 5.913], [2.246, 3.444, 5.996], [2.34, 6.485, 7.981], [5.981, 9.953, 11.562], [9.016, 5.136, 10.742], [9.181, 2.77, 17.414], [1.194, 2.421, 5.279], [0.856, 8.887, 6.495], [7.583, 4.65, 10.158], [4.861, 2.137, 6.611], [2.404, 6.354, 6.352], [0.125, 1.775, 7.604], [9.722, 9.526, 10.291], [1.341, 10.381, 6.058], [5.27, 7.155, 8.228], [6.27, 3.005, 6.623], [5.158, 4.375, 8.471], [3.128, 4.121, 10.022], [2.935, 8.978, 11.382], [6.912, 7.635, 15.529], [3.773, 2.955, 5.704], [7.704, 4.504, 8.507], [10.317, 8.404, 12.53], [3.56, 5.125, 12.512], [3.962, 6.274, 5.983], [1.108, 8.76, 8.092], [2.608, 8.035, 10.124], [6.443, 4.4, 7.476], [5.823, 9.786, 6.526], [7.312, 9.922, 5.937], [7.159, 10.313, 10.423], [1.628, 7.661, 5.756], [4.65, 4.534, 13.579], [6.033, 2.517, 11.605], [0.986, 2.712, 8.584], [5.941, 8.342, 9.084], [6.418, 5.698, 6.484], [5.719, 9.681, 8.155], [6.467, 8.962, 12.785], [10.226, 1.35, 15.163], [4.353, 1.982, 8.162], [0.433, 1.247, 6.1], [5.031, 0.62, 6.053], [8.786, 10.09, 6.49], [8.349, 4.93, 14.066], [5.469, 8.397, 10.628], [3.2, 8.143, 12.731], [1.553, 7.498, 8.994], [9.752, 8.802, 6.227], [9.444, 0.815, 5.638], [1.853, 4.984, 5.661], [2.538, 4.262, 11.571], [10.535, 5.172, 10.236], [6.164, 6.18, 15.55], [9.806, 0.613, 12.401], [1.904, 4.68, 15.672], [10.413, 9.79, 11.738], [4.754, 2.357, 10.564], [0.121, 3.906, 9.231], [8.699, 10.322, 8.105], [7.59, 8.172, 9.145], [6.478, 5.69, 10.7], [7.332, 4.994, 15.417], [0.331, 6.64, 9.594], [1.723, 1.782, 9.661], [2.088, 3.343, 7.595], [1.114, 5.008, 11.439], [8.322, 9.602, 9.5], [4.274, 3.253, 9.226], [7.24, 3.131, 10.724], [4.134, 10.178, 11.38], [5.295, 6.881, 6.626], [6.658, 2.856, 17.608], [8.315, 1.013, 23.183], [7.986, 9.763, 21.37], [5.438, 6.172, 19.005], [8.773, 1.424, 13.981], [1.468, 8.311, 19.548], [10.755, 1.018, 23.132], [5.458, 9.769, 21.174], [4.004, 2.363, 17.358], [2.547, 8.193, 17.878], [1.624, 4.513, 21.659], [3.064, 4.511, 23.185], [5.505, 8.017, 23.132], [9.46, 6.263, 22.759], [6.594, 4.47, 19.554], [8.314, 4.513, 23.188], [2.737, 2.763, 21.371], [5.263, 2.792, 19.047], [5.298, 9.781, 19.004], [4.715, 9.824, 14.796], [0.569, 6.056, 15.962], [9.262, 4.413, 19.415], [3.064, 1.012, 23.185], [4.042, 1.078, 19.472], [7.045, 6.258, 17.779], [1.409, 0.968, 19.555], [7.987, 2.764, 21.372], [4.209, 6.262, 22.76], [4.21, 9.761, 22.759], [6.874, 4.514, 21.66], [1.473, 2.395, 17.506], [3.504, 4.247, 16.651], [10.383, 9.737, 19.096], [2.736, 9.763, 21.37], [8.727, 9.648, 14.487], [3.74, 9.948, 17.584], [6.62, 8.153, 19.491], [9.617, 5.66, 17.217], [5.383, 5.998, 14.001], [1.303, 4.404, 19.537], [1.237, 9.915, 17.444], [6.553, 9.778, 17.363], [10.575, 2.803, 19.023], [1.623, 1.013, 21.66], [9.46, 2.763, 22.76], [10.755, 4.518, 23.129], [10.709, 2.77, 21.175], [6.593, 0.97, 19.377], [8.315, 8.013, 23.184], [1.624, 8.013, 21.657], [9.46, 9.763, 22.759], [3.064, 8.011, 23.183], [10.708, 9.772, 21.173], [10.708, 6.272, 21.174], [7.896, 1.161, 17.653], [7.819, 6.194, 13.112], [4.214, 7.811, 18.868], [10.489, 9.972, 15.709], [2.737, 6.261, 21.37], [8.047, 4.422, 17.876], [6.874, 8.013, 21.659], [4.193, 4.579, 18.677], [6.873, 1.012, 21.658], [4.919, 5.856, 16.558], [7.987, 6.262, 21.373], [10.755, 8.018, 23.13], [10.55, 7.95, 15.376], [4.209, 2.762, 22.761], [5.459, 2.768, 21.176], [5.504, 4.517, 23.132], [5.505, 1.014, 23.131], [5.458, 6.271, 21.175], [9.428, 7.958, 19.017], [9.132, 9.868, 17.264], [6.174, 1.034, 12.272], [1.807, 10.132, 14.632], [1.618, 10.015, 11.513], [9.34, 1.002, 19.201], [2.431, 2.829, 12.287], [10.589, 6.042, 19.128], [6.185, 6.929, 12.173], [2.75, 1.333, 11.18], [2.837, 7.709, 15.822], [1.554, 6.472, 17.703], [7.431, 1.078, 15.513], [8.464, 3.401, 13.609], [7.856, 8.112, 17.838], [9.765, 5.623, 14.429], [6.681, 9.724, 15.191], [4.312, 3.764, 14.912], [9.146, 7.72, 13.896], [5.67, 3.604, 12.737], [2.68, 1.07, 18.072], [3.165, 8.943, 14.513]]}, "run_times": ["melt and quench of 2 cells with the learned potential PET-MAD, 64 runs (166 atoms): 2,977 to 4,756 s each on 4 vCPUs (AMD EPYC, Intel Xeon).", "r²SCAN relaxation, 128 runs (166 atoms): 106 to 1,069 s each on 16 vCPUs (AMD EPYC, Intel Xeon).", "HSE06 single point, 4 runs (166 atoms): 467 to 502 s each on 16 vCPUs (AMD EPYC)."]}